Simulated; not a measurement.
{"material": "amorphous SiO₂/largely crystalline HfO₂ with an oxide layer of 75% Y and 25% Ga", "family": "dipole layers between amorphous silica and largely crystalline hafnia", "design": {"dopant": "Ga", "codopant": "Y", "share": 75}, "added_cations_1e14_per_cm2": {"Ga": 1.81, "Y": 5.44}, "method": "Learned potentials made this structure. NEP89 quenched the two films, and PET-MAD relaxed them, and then, with every mass set to 25 u, melted the middle of the stack at 5000 K, held it at 3200 K for 4.5 ps, cooled it to 1400 K in 9 ps and then to 100 K, and relaxed it. r²SCAN at 500 eV (PAW, Γ point, dipole correction) then relaxed it for up to 12 steps, towards 0.12 eV/Å. Atoms tagged 0 stayed where the potentials put them, and those tagged 2 moved as one body. The undoped stacks' and crystalline oxides' values were calculated beforehand in the DFT code, with the same PAW files. A threshold shift is the vacuum step of a blank, which is the same stack with a layer of HfO₂, less this stack's.", "check_against_measurements": "This method missed its check: for six elements, differences between mean shifts were 0.32 V off, where 0.25 was allowed and predicting no change gives 0.44. That supports a large change's direction, and not its size. The other quantities are unchecked. No measured shift was compared for Ga. Measured with Y alone, in other stacks: −0.14 V for 0.1 nm of its oxide, and −0.22 V for 0.7 nm (Zheng et al., IEEE Transactions on Electron Devices, 2022).", "limits": "There is no silicon channel, gate metal or fixed charge, and the layer was put at the interface by hand. The potentials have no explicit long-range electrostatics. PET-MAD's energies favour large dipoles more than r²SCAN's do, so it probably exaggerates differences between layers. The slab's free faces can set its gap. The melt's height is fixed by an assumed volume for each oxide, which the added thickness mostly repeats.", "note": "This is one small glass. Its step scatters from glass to glass by 0.6 to 1.2 V, depending on the layer, so only the mean of many is a prediction. A state's shares are as the DFT code divides it among the atoms, and another division would give other shares.", "zero_of_the_shifts": "The blank only adds HfO₂ to HfO₂, which should shift nothing, yet its vacuum step lies 0.26 ± 0.05 V from that of the stack with no layer, for an unknown cause. So the zero of these shifts is unsure by about that much, and those from the blank were mostly more negative than the measured ones. This layer's mean shift is negative from the blank and positive from the stack with no layer, so the calculation doesn't show which way it moves a threshold.", "threshold_shift_of_all_cells_V": {"mean": -0.229, "standard_error": 0.067, "cells": 128, "mean_from_the_stack_with_no_layer": 0.036}, "r2SCAN": {"vacuum_step_hafnia_less_silica_eV": -1.559, "slab_gap_eV": 4.071, "highest_filled_state_shares": {"O": 0.94, "Si": 0.01, "Hf": 0.01, "Y": 0.05, "Ga": 0.0}, "lowest_empty_state_shares": {"O": 0.43, "Si": 0.0, "Hf": 0.53, "Y": 0.02, "Ga": 0.01}, "threshold_shift_V": 0.504, "largest_force_left_eV_per_angstrom": 0.103, "dopants": {"Ga": {"effective_coordination_number": 3.91, "oxygen_bond_angstrom": 1.849, "share_of_its_oxygens_on_Si": 0.12, "share_of_its_oxygens_on_Hf": 0.75}, "Y": {"effective_coordination_number": 5.1, "oxygen_bond_angstrom": 2.268, "share_of_its_oxygens_on_Si": 0.46, "share_of_its_oxygens_on_Hf": 0.54}}, "Si_O_Si_bridges": 43, "oxygens_on_one_Si": 10, "O_O_bonds": 0}, "structure_from_the_learned_potentials": {"cell_angstrom": [10.5, 10.5, 29.0], "elements": "O Si O O O Si Si Si Si O O Si O O Si O O Si O O O Si O O O O O Si Si Si O O O O O Si O Si O Si O O O Si Si O O O Si Si O O Si O Si O O O O O O Si O O Si O O O O O O Si Hf O O Hf O Hf O Hf O O Hf O Hf O O O O O Hf Hf Hf O O Hf O O O Hf O Hf O Hf O O O O Hf Hf Hf Hf O Hf O O O Hf O O O O O Hf O Hf O O O O Hf O O O O Hf O O O O O Hf O O Y O O O O O Y Ga Y O O Ga O O O Y Y Y O O", "tags": "00010110100001111010110111100011010001011100000110011110100001100101011122221121112222111111222122112222111122111222211221212211111221112122221111111111111111111111", "positions_angstrom": [[9.705, 2.914, 5.213], [5.353, 4.503, 6.624], [2.316, 9.972, 5.738], [6.095, 3.968, 10.637], [0.91, 6.389, 7.553], [9.393, 7.192, 12.102], [6.56, 9.764, 10.85], [0.956, 6.766, 5.954], [1.336, 8.418, 11.004], [6.154, 0.969, 7.819], [7.594, 1.298, 5.651], [10.492, 2.656, 8.363], [0.578, 3.699, 7.268], [7.564, 8.909, 9.89], [6.753, 4.078, 12.117], [1.738, 7.501, 9.78], [2.578, 0.159, 10.019], [9.18, 1.547, 5.989], [5.286, 9.926, 9.88], [6.654, 5.392, 6.244], [2.413, 2.726, 11.077], [3.269, 1.445, 10.718], [1.204, 1.643, 8.741], [3.794, 0.71, 12.128], [8.773, 8.689, 12.634], [8.264, 0.61, 16.788], [8.352, 3.848, 11.91], [7.882, 5.614, 7.25], [3.874, 9.891, 6.274], [2.011, 6.292, 8.739], [9.08, 6.202, 13.271], [6.366, 6.414, 9.784], [5.508, 2.968, 6.107], [0.5, 4.329, 11.722], [10.183, 0.298, 5.64], [0.75, 9.684, 6.203], [4.953, 0.424, 5.571], [7.694, 7.339, 9.533], [9.308, 1.839, 7.588], [2.053, 4.333, 11.183], [0.439, 9.687, 10.393], [3.073, 5.014, 12.186], [0.666, 5.363, 5.131], [6.073, 1.426, 6.253], [3.725, 6.947, 6.436], [9.153, 5.271, 6.405], [5.13, 4.514, 8.245], [2.066, 4.939, 9.627], [9.784, 3.296, 11.362], [10.303, 4.247, 5.946], [4.221, 5.457, 5.979], [9.849, 3.203, 9.73], [1.192, 0.047, 9.17], [0.443, 7.586, 12.037], [6.292, 4.841, 9.324], [3.804, 10.355, 7.838], [8.26, 8.85, 18.088], [2.442, 7.147, 5.5], [4.506, 8.368, 6.199], [0.769, 9.697, 7.836], [0.193, 8.203, 5.737], [7.309, 8.817, 13.344], [6.97, 0.608, 11.604], [7.91, 7.113, 7.9], [4.909, 0.551, 8.788], [2.618, 8.812, 11.928], [7.689, 4.542, 8.471], [4.429, 1.837, 9.657], [3.37, 6.848, 8.033], [7.559, 10.242, 14.194], [8.844, 6.835, 10.596], [3.026, 9.951, 12.972], [0.876, 6.568, 23.43], [0.868, 2.566, 21.862], [0.876, 5.091, 22.047], [4.374, 1.314, 23.443], [2.776, 0.506, 16.377], [1.156, 7.605, 19.735], [2.626, 5.417, 23.863], [0.752, 2.795, 19.519], [6.129, 3.753, 20.258], [6.372, 5.383, 12.997], [6.124, 3.977, 22.336], [6.126, 0.166, 23.869], [0.872, 1.311, 23.442], [7.872, 10.344, 22.048], [6.923, 3.486, 17.844], [2.551, 3.472, 20.21], [10.288, 5.363, 16.215], [9.362, 8.412, 15.765], [4.378, 2.999, 19.616], [4.595, 0.547, 16.924], [7.875, 6.567, 23.433], [4.371, 7.815, 21.855], [0.874, 10.346, 22.041], [7.913, 2.988, 19.63], [2.623, 2.608, 23.817], [7.869, 2.567, 21.857], [4.602, 1.301, 18.718], [7.628, 9.288, 16.181], [6.127, 7.857, 23.81], [7.874, 1.316, 23.441], [4.375, 10.342, 22.054], [2.624, 3.975, 22.341], [7.796, 1.067, 19.595], [9.421, 2.569, 18.067], [5.67, 5.472, 15.683], [9.65, 3.818, 20.25], [6.124, 9.229, 22.338], [9.623, 9.232, 22.327], [4.413, 7.652, 19.707], [9.706, 7.01, 17.159], [0.348, 1.921, 15.121], [4.375, 6.562, 23.438], [2.618, 7.86, 23.808], [9.617, 2.611, 23.819], [7.87, 7.817, 21.848], [9.246, 0.172, 18.732], [2.736, 8.88, 20.083], [9.625, 5.422, 23.861], [4.374, 5.091, 22.048], [5.598, 9.324, 16.68], [9.625, 7.862, 23.798], [5.996, 5.386, 17.667], [4.371, 2.563, 21.858], [2.623, 9.228, 22.333], [9.611, 6.76, 19.266], [7.757, 6.335, 17.029], [1.133, 7.466, 17.725], [6.049, 8.863, 20.168], [7.833, 7.75, 19.765], [9.626, 0.167, 23.858], [6.124, 5.416, 23.861], [9.556, 9.214, 20.197], [4.277, 4.31, 18.113], [10.238, 3.363, 16.404], [2.62, 0.165, 23.862], [6.298, 6.426, 19.449], [7.874, 5.094, 22.045], [0.876, 7.816, 21.844], [6.121, 2.608, 23.812], [9.622, 3.979, 22.342], [0.536, 0.888, 19.23], [1.321, 3.646, 17.729], [7.763, 5.558, 14.766], [5.832, 1.574, 15.748], [4.439, 7.039, 17.702], [2.654, 6.344, 19.666], [4.123, 9.572, 14.096], [5.962, 2.996, 13.04], [5.664, 0.998, 13.434], [2.14, 1.454, 14.952], [4.617, 7.601, 15.462], [8.391, 3.407, 15.453], [6.179, 8.801, 12.188], [7.374, 2.278, 16.475], [1.664, 0.1, 13.625], [3.136, 6.054, 15.33], [3.441, 2.556, 14.416], [4.211, 4.501, 13.933], [2.526, 5.604, 17.373], [9.92, 0.432, 13.474], [6.848, 7.872, 14.595], [9.995, 1.851, 12.058]]}, "structure_after_r2SCAN": {"cell_angstrom": [10.5, 10.5, 29.0], "elements": "O Si O O O Si Si Si Si O O Si O O Si O O Si O O O Si O O O O O Si Si Si O O O O O Si O Si O Si O O O Si Si O O O Si Si O O Si O Si O O O O O O Si O O Si O O O O O O Si Hf O O Hf O Hf O Hf O O Hf O Hf O O O O O Hf Hf Hf O O Hf O O O Hf O Hf O Hf O O O O Hf Hf Hf Hf O Hf O O O Hf O O O O O Hf O Hf O O O O Hf O O O O Hf O O O O O Hf O O Y O O O O O Y Ga Y O O Ga O O O Y Y Y O O", "tags": "00010110100001111010110111100011010001011100000110011110100001100101011122221121112222111111222122112222111122111222211221212211111221112122221111111111111111111111", "positions_angstrom": [[9.705, 2.914, 5.213], [5.353, 4.503, 6.624], [2.316, 9.972, 5.738], [6.096, 3.949, 10.614], [0.91, 6.389, 7.553], [9.44, 7.202, 12.046], [6.579, 9.777, 10.779], [0.956, 6.766, 5.954], [1.366, 8.428, 10.992], [6.154, 0.969, 7.819], [7.594, 1.298, 5.651], [10.492, 2.656, 8.363], [0.578, 3.699, 7.268], [7.584, 8.916, 9.838], [6.764, 4.087, 12.083], [1.731, 7.505, 9.767], [2.589, 0.153, 9.995], [9.18, 1.547, 5.989], [5.275, 9.903, 9.851], [6.654, 5.392, 6.244], [2.372, 2.716, 11.046], [3.252, 1.458, 10.682], [1.204, 1.643, 8.741], [3.797, 0.74, 12.088], [8.79, 8.685, 12.547], [8.301, 0.668, 16.601], [8.357, 3.845, 11.885], [7.882, 5.614, 7.25], [3.874, 9.891, 6.274], [2.011, 6.292, 8.739], [9.117, 6.198, 13.194], [6.398, 6.408, 9.805], [5.508, 2.968, 6.107], [0.496, 4.337, 11.722], [10.183, 0.298, 5.64], [0.75, 9.684, 6.203], [4.953, 0.424, 5.571], [7.715, 7.34, 9.519], [9.308, 1.839, 7.588], [2.04, 4.328, 11.161], [0.453, 9.697, 10.402], [3.085, 4.997, 12.14], [0.666, 5.363, 5.131], [6.073, 1.426, 6.253], [3.725, 6.947, 6.436], [9.153, 5.271, 6.405], [5.13, 4.514, 8.245], [2.049, 4.933, 9.612], [9.79, 3.297, 11.349], [10.303, 4.247, 5.946], [4.221, 5.457, 5.979], [9.853, 3.22, 9.72], [1.192, 0.048, 9.165], [0.491, 7.603, 12.045], [6.296, 4.843, 9.319], [3.804, 10.355, 7.838], [8.315, 8.945, 17.931], [2.442, 7.147, 5.5], [4.506, 8.368, 6.199], [0.769, 9.697, 7.836], [0.193, 8.203, 5.737], [7.334, 8.825, 13.251], [6.98, 0.634, 11.503], [7.91, 7.113, 7.9], [4.909, 0.551, 8.788], [2.676, 8.806, 11.886], [7.689, 4.542, 8.471], [4.43, 1.842, 9.644], [3.37, 6.848, 8.033], [7.576, 10.263, 14.072], [8.908, 6.852, 10.536], [3.055, 9.966, 12.915], [0.933, 6.679, 23.226], [0.925, 2.677, 21.658], [0.933, 5.202, 21.842], [4.431, 1.425, 23.239], [2.758, 0.47, 16.298], [1.187, 7.753, 19.537], [2.682, 5.529, 23.659], [0.805, 2.885, 19.336], [6.184, 3.839, 20.053], [6.396, 5.416, 12.92], [6.18, 4.089, 22.132], [6.183, 0.277, 23.665], [0.929, 1.422, 23.238], [7.929, 10.456, 21.844], [6.964, 3.544, 17.663], [2.603, 3.574, 20.009], [10.219, 5.426, 16.03], [9.387, 8.506, 15.596], [4.431, 3.056, 19.447], [4.597, 0.587, 16.779], [7.931, 6.678, 23.229], [4.428, 7.926, 21.651], [0.931, 10.457, 21.837], [7.966, 3.043, 19.446], [2.68, 2.719, 23.613], [7.926, 2.679, 21.653], [4.626, 1.355, 18.558], [7.627, 9.335, 16.061], [6.183, 7.968, 23.606], [7.93, 1.427, 23.237], [4.432, 10.454, 21.85], [2.681, 4.087, 22.137], [7.87, 1.126, 19.415], [9.458, 2.619, 17.887], [5.7, 5.519, 15.579], [9.695, 3.905, 20.045], [6.181, 9.34, 22.134], [9.68, 9.343, 22.123], [4.465, 7.772, 19.529], [9.755, 7.098, 16.975], [0.356, 1.922, 15.029], [4.432, 6.673, 23.234], [2.675, 7.971, 23.604], [9.673, 2.723, 23.615], [7.927, 7.928, 21.644], [9.319, 0.269, 18.521], [2.79, 9.012, 19.884], [9.682, 5.534, 23.656], [4.43, 5.202, 21.843], [5.609, 9.372, 16.581], [9.681, 7.974, 23.594], [6.025, 5.45, 17.552], [4.428, 2.675, 21.654], [2.68, 9.34, 22.129], [9.667, 6.855, 19.09], [7.768, 6.462, 16.932], [1.173, 7.55, 17.531], [6.105, 8.976, 19.972], [7.877, 7.817, 19.575], [9.682, 0.279, 23.654], [6.181, 5.527, 23.657], [9.648, 9.307, 19.997], [4.312, 4.37, 17.959], [10.253, 3.426, 16.234], [2.676, 0.277, 23.658], [6.313, 6.52, 19.327], [7.93, 5.206, 21.841], [0.933, 7.928, 21.64], [6.178, 2.72, 23.608], [9.679, 4.091, 22.138], [0.607, 0.985, 19.034], [1.338, 3.737, 17.538], [7.795, 5.584, 14.679], [5.855, 1.593, 15.611], [4.474, 7.087, 17.552], [2.677, 6.477, 19.512], [4.169, 9.613, 14.029], [5.968, 3.026, 13.021], [5.708, 1.009, 13.33], [2.144, 1.451, 14.891], [4.631, 7.63, 15.345], [8.407, 3.439, 15.289], [6.196, 8.823, 12.111], [7.393, 2.318, 16.308], [1.687, 0.092, 13.563], [3.162, 6.076, 15.225], [3.43, 2.59, 14.414], [4.221, 4.517, 13.89], [2.567, 5.667, 17.269], [9.943, 0.41, 13.434], [6.866, 7.903, 14.507], [10.0, 1.85, 12.034]]}, "run_times": ["melt and quench of 2 cells with the learned potential PET-MAD, 64 runs (164 atoms): 2,831 to 5,038 s each on 4 vCPUs (AMD EPYC, Intel Xeon).", "r²SCAN relaxation, 128 runs (164 atoms): 103 to 878 s each on 16 vCPUs (AMD EPYC, Intel Xeon).", "HSE06 single point, 4 runs (164 atoms): 434 to 702 s each on 16 vCPUs (AMD EPYC, Intel Xeon)."]}